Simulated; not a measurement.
{"title": "Zr dissolved in RuTi", "series": ["Guests in RuTi, on the Ru site", "Guests in RuTi, on the Ti site", "Zr in intermetallic compounds, on a host atom's site"], "method": "Plane-wave PAW DFT in our DFT code, in a neutral periodic cell of the ideal crystal, of fixed size, at 0 K, with no zero-point energy or spin–orbit coupling. The learned potentials PET-MAD-S 1.6 and PET-OMat-S 1.0 proposed starting structures, and give none of the values. r²SCAN relaxed them with quicker settings: a 2×2×2 k-mesh, a smearing of 0.2 eV, coarser grids, larger cores for a host's late metals, and plane waves that fade out around 390 eV. r²SCAN's energies are single points at those structures, on a 5×5×5 mesh (interpolated from a coarser one) with that cutoff at 450 eV and a search for lower electronic and magnetic states, and are extrapolated from a smearing of 0.1 eV to none. PBEsol, RPBE and optB86b-vdW gave single points on the coarse mesh, with spin only where r²SCAN has moments and with those structures stretched to each one's own lattice, and take r²SCAN's correction for the mesh.", "definitions": "A solution energy is that of putting one guest atom in the crystal, and is positive where that costs energy. The guest comes from hexagonal close-packed Zr. A removed host atom goes to a reservoir at either of two limits. Each is where the host meets that pure element (hexagonal close-packed Ru; hexagonal close-packed Ti) or, if that comes first, where the other element's vacancies cost nothing. Each method has its own limits, which are named as in r²SCAN. These are outer bounds, which ignore antisites, the host's other compounds and any that the guest would form. A relaxation volume is by how much the defect would swell a free crystal, from the cell's pressure. The strain energy is roughly what that swelling would take off the solution energy, and hasn't been taken off. A route's highest saddle includes the making of any vacancy, and so is its activation energy in equilibrium, along its easiest direction. Routes and sites that aren't listed aren't compared, and may be lower.", "known_errors": "These solution energies haven't been checked against measurements. In compounds, activation energies were on average 51% off the measured ones, and 9 of 10 were too high. That misses our mark for the values. In tests, a final mesh 1.6 times as dense moved 9 solution energies by 0.03 eV on average (0.9% of their size, and 0.06 eV at most). Cells of twice the size moved 15 solution energies by 0.05 eV on average (1.4% of their size, and 0.19 eV at most). VASP in our DFT code's place moved 9 solution energies by 0.01 eV on average (0.3% of their size, and 0.03 eV at most).", "doubts": ["Some of these results are doubtful; see the notes after them."], "host": {"name": "RuTi", "structure": "CsCl type", "space_group": "Pm-3m (221)", "r²SCAN lattice constants, Å": [3.066, 3.066, 3.066], "r²SCAN bulk modulus, GPa": 229, "supercell": "108 sites, at least 13.01 Å from their images", "formation energy, eV per atom": {"r²SCAN": -0.85, "PBEsol": -0.75, "RPBE": -0.74, "optB86b-vdW": -0.76}, "r²SCAN mean Bader charges, e": {"Ru": -1.45, "Ti": 1.45}, "r²SCAN chemical potentials, in eV from the pure elements'": {"Ru-rich": {"Ru": 0.0, "Ti": -1.7}, "Ti-rich": {"Ru": -1.7, "Ti": 0.0}}}, "sites": {"on the Ru site": {"solution energy, eV": {"against pure Ru": {"r²SCAN": 3.14, "PBEsol": 2.6, "RPBE": 2.69, "optB86b-vdW": 2.55}, "Ru-rich": {"r²SCAN": 3.14, "PBEsol": 2.6, "RPBE": 2.69, "optB86b-vdW": 2.55}, "Ti-rich": {"r²SCAN": 1.45, "PBEsol": 1.1, "RPBE": 1.21, "optB86b-vdW": 1.02}}, "agreement": "r²SCAN, PBEsol, RPBE and optB86b-vdW put its value against pure Ru from 2.55 to 3.14 eV, a spread of 19% of r²SCAN's value.", "in r²SCAN": {"guest's nearest atoms' distances, Å": {"Ti": [2.72, 2.72, 2.72, 2.72, 2.72, 2.72, 2.72, 2.72], "Ru": [3.1, 3.1, 3.1, 3.1, 3.11, 3.11]}, "guest's Bader charge, e": 0.56, "guest's Bader volume, Å³": 15.3, "guest's moment, μB": 0.54, "relaxation volume, Å³": 8.3, "those distances in the perfect crystal, Å": {"Ti": [2.66, 2.66, 2.66, 2.66, 2.66, 2.66, 2.66, 2.66], "Ru": [3.07, 3.07, 3.07, 3.07, 3.07, 3.07]}, "guest's distance from the site, Å": 0.0, "largest move of a host atom, Å": 0.06, "strain energy of the fixed cell, eV": 0.03, "atoms around the guest (x y z from it, Å)": "Ti -1.57 -1.57 1.57; Ti 1.57 -1.57 1.57; Ti -1.57 -1.57 -1.57; Ti -1.57 1.57 1.57; Ti 1.57 -1.57 -1.57; Ti 1.57 1.57 1.57; Ti -1.57 1.57 -1.57; Ti 1.57 1.57 -1.57; Ru 0.00 -3.10 0.00; Ru -3.10 0.00 0.00; Ru 3.10 0.00 0.00; Ru 0.00 3.10 0.00; Ru 0.00 0.00 3.11; Ru 0.00 0.00 -3.11"}}, "on the Ti site": {"solution energy, eV": {"against pure Ti": {"r²SCAN": 0.64, "PBEsol": 0.6, "RPBE": 0.51, "optB86b-vdW": 0.56}, "Ru-rich": {"r²SCAN": -1.06, "PBEsol": -0.9, "RPBE": -0.97, "optB86b-vdW": -0.97}, "Ti-rich": {"r²SCAN": 0.64, "PBEsol": 0.6, "RPBE": 0.51, "optB86b-vdW": 0.56}}, "agreement": "r²SCAN, PBEsol, RPBE and optB86b-vdW put its value against pure Ti from 0.51 to 0.64 eV, a spread of 20% of r²SCAN's value.", "in r²SCAN": {"guest's nearest atoms' distances, Å": {"Ru": [2.7, 2.7, 2.7, 2.7, 2.7, 2.7, 2.7, 2.7], "Ti": [3.1, 3.1, 3.1, 3.1, 3.1, 3.1]}, "guest's Bader charge, e": 1.54, "guest's Bader volume, Å³": 11.9, "guest's moment, μB": 0.0, "relaxation volume, Å³": 6.0, "those distances in the perfect crystal, Å": {"Ru": [2.66, 2.66, 2.66, 2.66, 2.66, 2.66, 2.66, 2.66], "Ti": [3.07, 3.07, 3.07, 3.07, 3.07, 3.07]}, "guest's distance from the site, Å": 0.0, "largest move of a host atom, Å": 0.05, "strain energy of the fixed cell, eV": 0.02, "atoms around the guest (x y z from it, Å)": "Ru -1.56 -1.56 1.56; Ru -1.56 1.56 1.56; Ru 1.56 -1.56 -1.56; Ru 1.56 -1.56 1.56; Ru -1.56 -1.56 -1.56; Ru 1.56 1.56 -1.56; Ru -1.56 1.56 -1.56; Ru 1.56 1.56 1.56; Ti 0.00 0.00 3.10; Ti -3.10 0.00 0.00; Ti 0.00 -3.10 0.00; Ti 0.00 0.00 -3.10; Ti 3.10 0.00 0.00; Ti 0.00 3.10 0.00"}}}, "compared": {"Ru-rich": {"lowest of these sites": {"r²SCAN": "Ti site", "PBEsol": "Ti site", "RPBE": "Ti site", "optB86b-vdW": "Ti site"}, "each route's highest saddle over the guest on its lowest site, eV": {"by Ru vacancies": {"r²SCAN": 10.75, "PBEsol": 10.09, "RPBE": 9.69, "optB86b-vdW": 9.97}, "by Ti vacancies": {"r²SCAN": 4.62, "PBEsol": 4.64, "RPBE": 4.2, "optB86b-vdW": 4.33}}, "lowest of these routes": {"r²SCAN": "by Ti vacancies", "PBEsol": "by Ti vacancies", "RPBE": "by Ti vacancies", "optB86b-vdW": "by Ti vacancies"}}, "Ti-rich": {"lowest of these sites": {"r²SCAN": "Ti site", "PBEsol": "Ti site", "RPBE": "Ti site", "optB86b-vdW": "Ti site"}, "each route's highest saddle over the guest on its lowest site, eV": {"by Ru vacancies": {"r²SCAN": 5.66, "PBEsol": 5.56, "RPBE": 5.25, "optB86b-vdW": 5.38}, "by Ti vacancies": {"r²SCAN": 6.31, "PBEsol": 6.15, "RPBE": 5.68, "optB86b-vdW": 5.86}}, "lowest of these routes": {"r²SCAN": "by Ru vacancies", "PBEsol": "by Ru vacancies", "RPBE": "by Ru vacancies", "optB86b-vdW": "by Ru vacancies"}}}, "notes_on_the_results": {"doubts": ["In r²SCAN the guest and a vacancy on the Ru sites still attract by 0.28 eV when 5.31 Å apart. If that comes from the cell's size, that site's solution, binding and activation energies are off by up to as much.", "The route by Ru vacancies has doubts, which its own record lists.", "The route by Ti vacancies has doubts, which its own record lists."]}, "run_times": ["r²SCAN relaxation of the perfect supercell, in our DFT code (108 atoms): 68 s on 16 vCPUs (AMD EPYC).", "r²SCAN single points at the full cutoff, on the fine mesh with a search for lower electronic states, and on the coarse mesh, in our DFT code (108 atoms): 961 s on 16 vCPUs (AMD EPYC).", "single points in PBEsol, RPBE, optB86b-vdW, in our DFT code (108 atoms): 217 s on 8 vCPUs (AMD EPYC).", "relaxations of a reference crystal or molecule in each functional, in our DFT code, 8 runs (2 atoms): 6 to 15 s each on 8 vCPUs (AMD EPYC).", "a search for single sites' forms with the learned potential PET-OMat-S 1.0, which only proposes structures, 2 runs (108 atoms): 39 s each on 4 vCPUs (AMD EPYC).", "r²SCAN relaxations of one site, in our DFT code, 2 runs (108 atoms): 117 to 140 s each on 8 vCPUs (AMD EPYC 9755).", "r²SCAN single points at the full cutoff, on the fine mesh with a search for lower electronic states, and on the coarse mesh, in our DFT code, 2 runs (108 atoms): 39 to 81 s each on one H100.", "single points in PBEsol, RPBE, optB86b-vdW, in our DFT code, 2 runs (108 atoms): 11 to 33 s each on one H100."]}